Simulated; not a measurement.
{"molecule": "GeH3(SiMe3)", "what": "How (trimethylsilyl)germane ionises, takes up an electron and breaks into ions, in the gas", "formula": "C3H12GeSi", "ligands": {"SiMe3": "trimethylsilyl"}, "about": "Each species is calculated as one molecule in vacuum, in its lowest form found. Molecules are chosen to fill series, and some have never been made.", "series": ["The ions of MH3(SiMe3), in the gas", "The ions of Ge(SiMe3)X3, in the gas", "The ions of GeH3X, in the gas", "Ions by the loss of H from MH3(SiMe3), in the gas", "Ions by the loss of X from Ge(SiMe3)X3, in the gas", "Ions by the loss of H from GeH3X, in the gas", "Ions by the loss of SiMe3 from MH3(SiMe3), in the gas", "Ions by the loss of SiMe3 from Ge(SiMe3)X3, in the gas", "Ions by the loss of X from GeH3X, in the gas"], "method": {"program": "PySCF 2.15.1, with density fitting. Our own code converges most of its orbitals, by direct minimisation, moves the atoms, and does some of its sums in a faster order.", "structures": "Relaxed in ωB97X-D3(BJ) and def2-TZVP (def2-SVP on C and H past 12 atoms), with core potentials beyond Kr, and with diffuse s and p functions for an anion. Differences of its forces gave the harmonic vibrations. Hirshfeld's charges and spins rest on spherical, spin-restricted Hartree–Fock atoms in their ground configurations, with fractional fillings.", "search": "A neutral's shapes, conformers and spins were searched with the learned potential OrbMol-v2, and then with DFT. Each ion was relaxed in its likely spins, first in def2-SVP, from the neutral's structure, from forms that the potential proposed and, with up to 8 atoms, from stretched and bent ones. It's the lowest form that any start reached, even if its bonds changed. Other isomers weren't searched for, and may lie lower.", "energies": "Differences of single points on those structures, with all electrons and scalar relativity (X2C), in x2c-TZVPPall with diffuse s, p and d functions (on H, x2c-TZVPall with a diffuse s). Each electronic state is the lowest found in ωB97X-D3(BJ), and the other methods start from it. Open shells are unrestricted, and so is a singlet where that was found to lower it. The main method is ωB97M-V, whose VV10 term is added after convergence, and B2GP-PLYP is a double hybrid. Each species has the spin that is lowest in ωB97M-V, unless all three other functionals put another lower. PBE0, and r²SCAN more so, tend to spread a hole or an extra electron too widely, which makes such ions too stable. An anion counts only if it holds its electron, in ωB97M-V and at its own structure, since the energy of one that doesn't depends on the basis.", "CCSD(T)": "On BHandHLYP's determinant of the same state, in x2c-QZVPPall with diffuse s to f functions (on H, x2c-TZVPPall with diffuse s and p). The empty orbitals are cut to the natural ones with fillings over about 10⁻⁴, and MP2 adds the rest. The valence is correlated, with the outer core of groups 1 to 12 and the filled d shell of groups 13 and 14. It isn't extrapolated to a complete basis.", "shared_terms": "Every method's value includes the same spin–orbit shift, from two-component X2C with Boettger's screening, in a split-valence basis, with 30% exact and 70% non-collinear Slater exchange, whose spin part is scaled where a transition metal's spin would otherwise change. In tests that scaling itself lowered a state by up to 0.14 eV (2% of an ionisation energy), and which states had it isn't recorded. The shift can also miss much of a degenerate level's lowering, which matters most in small radicals of heavy metals. Adiabatic values and thresholds are for 0 K, with the same unscaled zero-point energies. Vertical ones have none. An affinity is positive where the anion lies below the neutral.", "neutrals_whose_search_was_refined_in_PBE0-D3(BJ)_in_dft": ["GeH3(SiMe3)", "GeH3", "SiMe3"]}, "checks_against_measurements": ["On 58 measured vertical ionisation energies of main-group molecules (all closed-shell, and mostly halides, hydrides and organics), ωB97M-V is off by a mean of 0.14 eV (1.3%), which passes the limit of 3% that was set beforehand, as do its trends. Its mean signed error is -0.7%, and its largest is 0.64 eV. Its differences between related molecules are 8% off, and 123 of the 123 that are clearly not zero have the right sign. The other methods' mean errors are PBE0-D3(BJ) 2.6% on 58, r²SCAN-D4 3.9% on 58, B2GP-PLYP-D3(BJ) 1.5% on 58, CCSD(T) 0.8% on 57.", "On 34 measured adiabatic ionisation energies of main-group molecules (mostly small hydrides, halides and alkyls, and none of Ga, In, Sn or Zn), ωB97M-V is off by a mean of 0.16 eV (1.6%), which passes the limit of 3% that was set beforehand, as do its trends. It had no case like this one, so this counts as unchecked.", "On 16 measured thresholds of dissociative ionisation (of halomethanes, three hydrides and three carbonyls), ωB97M-V is off by a mean of 0.25 eV (2.1%), which passes the limit of 3% that was set beforehand, as do its trends. It had no case like this one, so this counts as unchecked.", "Vertical affinities and the other thresholds have no check of their own."], "check_of_the_search": "120 of these molecules, of up to 25 atoms, were drawn at random and calculated again from other starts, with twice the search. Of 63 main-group ones, 59 kept their ionisation energies and adiabatic affinity within 0.05 eV (about 0.5% of an ionisation energy), and in 1 a value changed by over 0.2 eV or only one search found the ion. Of 57 with a transition metal, 54 kept their ionisation energies and adiabatic affinity within 0.05 eV (about 0.5% of an ionisation energy), and in none a value changed by over 0.2 eV or only one search found the ion.", "check_in_a_second_code": "Psi4 1.11 repeated ωB97M-V's single points for 56 small molecules drawn at random, from its own first guess and with no search for the electronic state. Of 99 adiabatic ionisation energies and affinities, 88 agree within 0.02 eV (about 0.2% of an ionisation energy, or 1% of an affinity), and 9 differ by over 0.1 eV. In 8 of those Psi4's total energies are the higher, as they would be if it stopped in a higher state. The median difference is 0.3 meV. ", "ionisation": {"vertical_ionisation_energy": {"eV": {"ωB97M-V": 9.44, "PBE0-D3(BJ)": 9.27, "r²SCAN-D4": 9.19, "B2GP-PLYP-D3(BJ)": 9.42, "CCSD(T)": 9.55}, "agreement": "They agree on its sign, and span 0.36 eV (4% of ωB97M-V's).", "of_which_eV": {"spin–orbit": 0.0}}, "adiabatic_ionisation_energy": {"eV": {"ωB97M-V": 8.46, "PBE0-D3(BJ)": 8.33, "r²SCAN-D4": 8.29, "B2GP-PLYP-D3(BJ)": 8.43, "CCSD(T)": 8.57}, "agreement": "They agree on its sign, and span 0.28 eV (3% of ωB97M-V's).", "of_which_eV": {"zero-point": -0.04, "spin–orbit": 0.0}}, "the_ion's_relaxation_from_the_neutral's_structure_in_ωB97M-V_eV": -0.93, "the_orbital_that_is_emptied_in_ωB97M-V": {"percent_on": {"Ge 4p": 37, "Si 3p": 24, "H 1s": 17, "C 2p": 14}, "rms_radius_Å": 2.0, "without_that_electron_it_is_a": "doublet"}}, "attachment": {"notes": ["At the neutral's structure, GeH3(SiMe3)⁻ isn't bound in these calculations, so no vertical affinity is given.", "No form of GeH3(SiMe3)⁻ was found that holds its electron and lies less than 1 eV above GeH3(SiMe3), in ωB97X-D3(BJ) and without zero-point energy."]}, "breaking": {"a_threshold_is": "The least energy that an electron has to bring, for two parts at rest in their lowest forms. An ion can appear later than that, since no barrier or rate of breaking is calculated, and attachment happens only at the molecule's resonances, which aren't calculated either. A negative threshold means that the step gives out energy. To break a bond into neutrals or an ion pair, an electron usually has to excite the molecule first, which can take several eV more than the energy given. Only the breaks that are listed were calculated, and another, such as one within a ligand or the loss of H2 or HX, may need less.", "breaks": [{"parts": [{"species": "GeH2(SiMe3)", "name": "dihydrido(trimethylsilyl)germanium", "spins": {"GeH2(SiMe3)": "doublet", "GeH2(SiMe3)⁺": "singlet", "GeH2(SiMe3)⁻": "singlet"}, "in_ωB97M-V_eV": {"adiabatic ionisation energy": 6.83, "adiabatic electron affinity": 1.71}}, {"species": "H", "name": "hydrogen atom", "spins": {"H": "doublet", "H⁺": "singlet", "H⁻": "singlet"}, "in_ωB97M-V_eV": {"adiabatic ionisation energy": 13.45, "adiabatic electron affinity": 0.76}}], "thresholds": [{"bond dissociation energy at 0 K": "GeH3(SiMe3) → GeH2(SiMe3) + H", "eV": {"ωB97M-V": 3.42, "PBE0-D3(BJ)": 3.31, "r²SCAN-D4": 3.33, "B2GP-PLYP-D3(BJ)": 3.37, "CCSD(T)": 3.46}, "agreement": "They agree on its sign, and span 0.15 eV (4% of ωB97M-V's).", "of_which_eV": {"zero-point": -0.24, "spin–orbit": 0.0}}, {"dissociative ionisation": "e⁻ + GeH3(SiMe3) → GeH2(SiMe3)⁺ + H + 2 e⁻", "eV": {"ωB97M-V": 10.25, "PBE0-D3(BJ)": 10.23, "r²SCAN-D4": 10.37, "B2GP-PLYP-D3(BJ)": 10.23, "CCSD(T)": 10.44}, "agreement": "They agree on its sign, and span 0.21 eV (2% of ωB97M-V's).", "of_which_eV": {"zero-point": -0.24, "spin–orbit": 0.0}, "dissociation_energy_of_GeH3(SiMe3)⁺_into_these_in_ωB97M-V_eV": 1.79}, {"dissociative ionisation": "e⁻ + GeH3(SiMe3) → GeH2(SiMe3) + H⁺ + 2 e⁻", "eV": {"ωB97M-V": 16.87, "PBE0-D3(BJ)": 16.95, "r²SCAN-D4": 16.93, "B2GP-PLYP-D3(BJ)": 16.95, "CCSD(T)": 17.06}, "agreement": "They agree on its sign, and span 0.19 eV (1% of ωB97M-V's).", "of_which_eV": {"zero-point": -0.24, "spin–orbit": 0.0}, "dissociation_energy_of_GeH3(SiMe3)⁺_into_these_in_ωB97M-V_eV": 8.41}, {"dissociative attachment": "e⁻ + GeH3(SiMe3) → GeH2(SiMe3)⁻ + H", "eV": {"ωB97M-V": 1.71, "PBE0-D3(BJ)": 1.69, "r²SCAN-D4": 1.69, "B2GP-PLYP-D3(BJ)": 1.75, "CCSD(T)": 1.72}, "agreement": "They agree on its sign, and span 0.06 eV (4% of ωB97M-V's).", "of_which_eV": {"zero-point": -0.3, "spin–orbit": 0.0}}, {"dissociative attachment": "e⁻ + GeH3(SiMe3) → GeH2(SiMe3) + H⁻", "eV": {"ωB97M-V": 2.66, "PBE0-D3(BJ)": 2.73, "r²SCAN-D4": 2.65, "B2GP-PLYP-D3(BJ)": 2.86, "CCSD(T)": 2.74}, "agreement": "They agree on its sign, and span 0.21 eV (8% of ωB97M-V's).", "of_which_eV": {"zero-point": -0.24, "spin–orbit": 0.0}}, {"ion pair": "e⁻ + GeH3(SiMe3) → GeH2(SiMe3)⁺ + H⁻ + e⁻", "eV": {"ωB97M-V": 9.49, "PBE0-D3(BJ)": 9.64, "r²SCAN-D4": 9.69, "B2GP-PLYP-D3(BJ)": 9.72, "CCSD(T)": 9.72}, "agreement": "They agree on its sign, and span 0.23 eV (2% of ωB97M-V's).", "of_which_eV": {"zero-point": -0.24, "spin–orbit": 0.0}}]}, {"parts": [{"species": "GeH3", "name": "germyl radical", "spins": {"GeH3": "doublet", "GeH3⁺": "singlet", "GeH3⁻": "singlet"}, "in_ωB97M-V_eV": {"adiabatic ionisation energy": 7.9, "adiabatic electron affinity": 1.63}}, {"species": "SiMe3", "name": "trimethylsilyl radical", "spins": {"SiMe3": "doublet", "SiMe3⁺": "singlet", "SiMe3⁻": "singlet"}, "in_ωB97M-V_eV": {"adiabatic ionisation energy": 6.05, "adiabatic electron affinity": 0.92}}], "thresholds": [{"bond dissociation energy at 0 K": "GeH3(SiMe3) → GeH3 + SiMe3", "eV": {"ωB97M-V": 3.27, "PBE0-D3(BJ)": 3.17, "r²SCAN-D4": 3.05, "B2GP-PLYP-D3(BJ)": 3.27, "CCSD(T)": 3.26}, "agreement": "They agree on its sign, and span 0.22 eV (7% of ωB97M-V's).", "of_which_eV": {"zero-point": -0.12, "spin–orbit": 0.0}}, {"dissociative ionisation": "e⁻ + GeH3(SiMe3) → GeH3⁺ + SiMe3 + 2 e⁻", "eV": {"ωB97M-V": 11.17, "PBE0-D3(BJ)": 11.18, "r²SCAN-D4": 11.21, "B2GP-PLYP-D3(BJ)": 11.16, "CCSD(T)": 11.24}, "agreement": "They agree on its sign, and span 0.08 eV (1% of ωB97M-V's).", "of_which_eV": {"zero-point": -0.09, "spin–orbit": 0.0}, "dissociation_energy_of_GeH3(SiMe3)⁺_into_these_in_ωB97M-V_eV": 2.71}, {"dissociative ionisation": "e⁻ + GeH3(SiMe3) → GeH3 + SiMe3⁺ + 2 e⁻", "eV": {"ωB97M-V": 9.32, "PBE0-D3(BJ)": 9.4, "r²SCAN-D4": 9.35, "B2GP-PLYP-D3(BJ)": 9.43, "CCSD(T)": 9.52}, "agreement": "They agree on its sign, and span 0.20 eV (2% of ωB97M-V's).", "of_which_eV": {"zero-point": -0.14, "spin–orbit": 0.0}, "dissociation_energy_of_GeH3(SiMe3)⁺_into_these_in_ωB97M-V_eV": 0.86}, {"dissociative attachment": "e⁻ + GeH3(SiMe3) → GeH3⁻ + SiMe3", "eV": {"ωB97M-V": 1.64, "PBE0-D3(BJ)": 1.59, "r²SCAN-D4": 1.48, "B2GP-PLYP-D3(BJ)": 1.74, "CCSD(T)": 1.65}, "agreement": "They agree on its sign, and span 0.26 eV (16% of ωB97M-V's).", "of_which_eV": {"zero-point": -0.18, "spin–orbit": 0.0}}, {"dissociative attachment": "e⁻ + GeH3(SiMe3) → GeH3 + SiMe3⁻", "eV": {"ωB97M-V": 2.35, "PBE0-D3(BJ)": 2.45, "r²SCAN-D4": 2.37, "B2GP-PLYP-D3(BJ)": 2.49, "CCSD(T)": 2.35}, "agreement": "They agree on its sign, and span 0.14 eV (6% of ωB97M-V's).", "of_which_eV": {"zero-point": -0.18, "spin–orbit": 0.0}}, {"ion pair": "e⁻ + GeH3(SiMe3) → GeH3⁻ + SiMe3⁺ + e⁻", "eV": {"ωB97M-V": 7.69, "PBE0-D3(BJ)": 7.83, "r²SCAN-D4": 7.77, "B2GP-PLYP-D3(BJ)": 7.9, "CCSD(T)": 7.91}, "agreement": "They agree on its sign, and span 0.22 eV (3% of ωB97M-V's).", "of_which_eV": {"zero-point": -0.19, "spin–orbit": 0.0}}]}], "notes": ["In ωB97M-V the lowest dissociative ionisation here is e⁻ + GeH3(SiMe3) → GeH3 + SiMe3⁺ + 2 e⁻, at 9.32 eV. It's the lowest in the other methods too.", "In ωB97M-V the lowest dissociative attachment here is e⁻ + GeH3(SiMe3) → GeH3⁻ + SiMe3, at 1.64 eV. It's the lowest in the other methods too."]}, "structures": [{"species": "GeH3(SiMe3)", "spin": "singlet", "in_ωB97X-D3(BJ)": {"parts": [{"part": "Ge", "count": 1, "Hirshfeld_charge_e": 0.14}, {"part": "H", "count": 3, "distances_Å": {"Ge–H": 1.542}, "Hirshfeld_charge_e": -0.07}, {"part": "SiMe3", "count": 1, "distances_Å": {"Ge–Si": 2.369}, "Hirshfeld_charge_e": 0.07}], "angles_degrees": {"H–Ge–H": [107], "H–Ge–Si": [112]}, "zero_point_energy_eV": 3.677, "atoms_Å": "Ge 0.000 0.000 0.000; H -0.616 0.553 -1.301; H 1.397 0.638 0.140; H 0.217 -1.512 -0.214; C -3.039 -0.368 1.625; Si -1.367 0.440 1.884; C -1.573 2.295 2.067; C -0.544 -0.267 3.412; H -2.940 -1.458 1.505; H -3.698 -0.179 2.489; H -3.537 0.028 0.725; H -2.048 2.733 1.174; H -0.600 2.791 2.211; H -2.207 2.530 2.938; H -1.159 -0.076 4.307; H 0.446 0.189 3.578; H -0.404 -1.356 3.322"}}, {"species": "GeH3(SiMe3)⁺", "spin": "doublet", "⟨S²⟩_in_ωB97M-V": 0.75, "starts_relaxed": {"by the learned potential": 20, "by DFT": 2}, "in_ωB97X-D3(BJ)": {"parts": [{"part": "Ge", "count": 1, "Hirshfeld_charge_e": 0.41, "Hirshfeld_spin": 0.46}, {"part": "H", "count": 3, "distances_Å": {"Ge–H": 1.525}, "Hirshfeld_charge_e": 0.0, "Hirshfeld_spin": 0.03}, {"part": "SiMe3", "count": 1, "distances_Å": {"Ge–Si": 2.667}, "Hirshfeld_charge_e": 0.59, "Hirshfeld_spin": 0.45}], "angles_degrees": {"H–Ge–H": [117], "H–Ge–Si": [100]}, "zero_point_energy_eV": 3.635, "atoms_Å": "Ge 0.000 0.000 0.000; H -0.135 1.510 -0.168; H 0.525 -0.783 -1.199; H 0.397 -0.507 1.383; C -2.374 -2.538 0.152; Si -2.569 -0.716 -0.050; C -3.171 0.241 1.406; C -3.020 -0.091 -1.724; H -3.389 -2.978 0.149; H -1.901 -2.805 1.109; H -1.814 -2.993 -0.678; H -2.685 -0.071 2.342; H -3.052 1.326 1.272; H -4.254 0.036 1.509; H -2.906 1.000 -1.808; H -2.448 -0.585 -2.523; H -4.089 -0.327 -1.885"}}], "run_times": ["ωB97X-D3(BJ) relaxations of a neutral species, with its vibrations, and its single points in four functionals and with spin–orbit coupling, and its ions at that structure, its Hartree–Fock orbitals and its dipole in small fields, in PySCF, 2 runs (16 to 17 atoms): 343 to 472 s each on 8 vCPUs (AMD EPYC).", "CCSD(T) in a quadruple-zeta basis, in PySCF, 9 runs (16 to 17 atoms): 356 to 2,288 s each on 16 vCPUs (AMD EPYC, Intel Xeon).", "search over the ions' shapes, conformers and spins, with the learned potential OrbMol-v2, 4 runs (4 to 17 atoms): 16 to 49 s each on 4 vCPUs (AMD EPYC).", "ωB97X-D3(BJ) relaxations of a cation, with its vibrations, and its single points in four functionals and with spin–orbit coupling, in PySCF, 2 runs (16 to 17 atoms): 247 to 535 s each on 8 vCPUs (AMD EPYC).", "ωB97X-D3(BJ) relaxations of an anion, in PySCF (17 atoms): 285 s on 8 vCPUs (AMD EPYC).", "search over shapes, conformers and spins, with the learned potential OrbMol-v2 (16 atoms): 20 s on 4 vCPUs (Intel Xeon).", "ωB97X-D3(BJ) relaxations of an anion, with its vibrations, and its single points in four functionals and with spin–orbit coupling, in PySCF (16 atoms): 343 s on 8 vCPUs (AMD EPYC).", "ωB97X-D3(BJ) relaxations of a neutral species, with its vibrations, and its single points in four functionals and with spin–orbit coupling, and its ions at that structure, its Hartree–Fock orbitals and its dipole in small fields, in PySCF, 3 runs (1 to 13 atoms): 6 to 498 s each on 4 vCPUs (AMD EPYC).", "CCSD(T) in a quadruple-zeta basis, in PySCF, 6 runs (1 to 4 atoms): 4 to 35 s each on 4 vCPUs (AMD EPYC).", "ωB97X-D3(BJ) relaxations of a cation, with its vibrations, and its single points in four functionals and with spin–orbit coupling, in PySCF, 3 runs (1 to 13 atoms): 4 to 216 s each on 4 vCPUs (AMD EPYC).", "ωB97X-D3(BJ) relaxations of an anion, with its vibrations, and its single points in four functionals and with spin–orbit coupling, in PySCF, 3 runs (1 to 13 atoms): 4 to 260 s each on 4 vCPUs (AMD EPYC).", "CCSD(T) in a quadruple-zeta basis, in PySCF, 3 runs (13 atoms): 74 to 508 s each on 8 vCPUs (AMD EPYC)."]}